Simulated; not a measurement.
{"formula": "LiAgPo", "space_group": "F-43m", "property": "band gap", "method": {"name": "HSE06, without phonons or spin–orbit coupling, but for the values that name the coupling", "program": "dft", "known_error": "We have no test against measurement on compounds of Po or At, and in our tests on 56 of Tl, Pb or Bi, HSE06 without spin–orbit coupling missed the measured gap by 0.5 eV on average, and was usually too wide."}, "notes": ["The change that spin–orbit coupling makes to the gap is from HSE06 made self-consistent with it.", "In our tests on 16 gaps under 4 eV, HSE06 with the coupling was 0.2 eV narrower than measured on average, and it can be 1 eV narrower in an ionic crystal.", "The remaining notes are on the crystal's structure and ground state.", "Nearly all the compounds of Po from which the hull is built are copies of like elements' compounds, so a missing competing phase is likelier than usual."], "caution": "Some of these results are doubtful; see the notes after them.", "values": {"band_gap_eV": 0.46, "gap_type": "direct", "valence_top_at": "Γ", "conduction_bottom_at": "Γ", "least_direct_gap_eV": 0.46, "band_gap_with_spin_orbit_eV": 0.0}, "structure": {"cell": {"a": 6.751}, "sites": [["Li", "4a", 0, 0, 0], ["Ag", "4b", 0.5, 0.5, 0.5], ["Po", "4c", 0.25, 0.25, 0.25]], "relaxed_in": "r²SCAN+rVV10", "starting_structure": "a guess, made by putting other elements into another crystal's structure, with its cell estimated from like compounds, by learned potentials and a fit to DFT's volumes"}, "ground_state": {"method": "r²SCAN+rVV10", "program": "dft", "energy_above_hull_meV_per_atom": 69, "band_gap_eV": 0.13, "band_gap_with_spin_orbit_eV": 0.0, "magnetic_order": "none"}, "notes_on_the_results": {"notes": ["With the coupling, any gap is under 0.05 eV."]}, "run_times": {"this_property": ["HSE06 single point (3 atoms, 6×6×6 k-mesh): 14 s on 16 vCPUs (Intel Xeon).", "HSE06 single point with band energies (3 atoms, 6×6×6 k-mesh, bands at 2 k-points): 17 s on 16 vCPUs (Intel Xeon).", "HSE06+SOC single point (3 atoms, 6×6×6 k-mesh): 73 s on 16 vCPUs (Intel Xeon).", "Together these used 28 vCPU-minutes."]}}